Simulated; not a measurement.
{"film": "amorphous In–Ga–Zn oxide (In:Ga:Zn = 1:4:1)", "defect": "one H in an oxygen vacancy", "method": "Plane-wave PAW DFT in VASP 6.6.1, with the potentials In_d, Ga_d_GW, Zn, O and H, at 450 eV, in a periodic amorphous cell of about 72 metal atoms, made self-consistent at the one k-point (¼, ¼, ¼). Each run begins with a rough one in PBEsol, which in a charged cell gives a BRMIX warning, as it starts from neutral atoms. Every run is a single point at a structure that r²SCAN relaxed in our DFT code, in a cell that a learned potential had quenched. A defect's structure is a minimum from a search about one site. It needn't be the lowest there, nor its charge the stable one. The cell has one defect for about 100 O, and a uniform background cancels any charge. Its O are matched to the perfect film's by the least movement, which also names any vacant site, and a distance from the defect is from the nearest of that site and its H. r²SCAN and LAK are meta-GGAs, and HSE06 is a screened hybrid. A hyperfine coupling, as ESR or ENDOR sees it, is between the cell's one unpaired electron and a nucleus, with the atoms at rest, scalar relativity and no spin–orbit coupling. It has an isotropic (Fermi contact) part and a dipolar one, and its principal values include both. The core's polarisation is included for O, and left out for the metals. The nuclear g-factors are 5.586 for ¹H, −0.758 for ¹⁷O, 1.231 for ¹¹⁵In, 1.344 for ⁶⁹Ga and 0.350 for ⁶⁷Zn, from PySCF's table. An atom's spin is that within its own sphere, so the atoms' spins add up to less than one, and H's small sphere holds only about 37% of a neutral H atom's. The spread is the share of the atoms over which the spin lies, by the participation ratio of their spins' sizes. The pattern's standard deviation is that in field of all the ESR lines together, resolved splittings included, from the couplings of all the cell's In, Ga and H, taken as those isotopes, over all directions, at a g of 2 and in a much greater field. It isn't one line's width, and where one nucleus gives most of it, ESR may see separate lines. In, Ga and Zn count as bonded to O within 2.65, 2.35 and 2.5 Å, and to H within 2.45, 2.2 and 2.25, and H to O within 1.3.", "film's_making": "The film is modelled by 8 cubic, periodic and stoichiometric cells of 174 atoms, with no surface and no hydrogen of their own. A learned potential cooled each from a melt, at 10 K/ps from 1,900 to 700 K, at no pressure. r²SCAN relaxed the cells to zero pressure, though a cube keeps a shear stress of about 1 GPa, and aged them: it put a vacancy (neutral, and +2) or a proton at each O, or a hydride beside each metal atom, relaxed, undid that and relaxed again, and kept any form that was over 0.04 eV lower with no O–O or metal–metal bond. A wider search can still find lower ones. A sputtered or ALD film isn't made so, and its structure may differ.", "known_errors": "Such a form is almost never the stable one, and many sites have none. Of about 2,100, 99% lay over the mean of the two neighbouring charges in HSE06, and a neutral H atom by 1.7 to 3.2 eV. In eight small radicals in r²SCAN, each element's largest principal values were on average within 3% of those of PySCF with all electrons. In another, whose spin lies in a p orbital of O, r²SCAN's isotropic part there was 50% too large, and HSE06's 4%. At a Zn with spin in its d shell, the core's term that is left out can exceed the isotropic coupling. In six defects' cells in r²SCAN, four k-points moved the largest isotropic coupling by at most 3%, though in three the gap closed, so a larger cell, which wasn't tried, might not hold the electron so. LAK's and HSE06's values are at r²SCAN's structure, and would differ at their own. No second code has repeated a film.", "lab_check": "Against the largest principal values at ten nuclei, of interstitial Zn in ZnSe, H in CaF₂, muonium in MgO and the radicals ZnH, GaO and InO, HSE06's median miss was 5%, with eight within 30%, which passes our bars of 15% and three quarters. r²SCAN's was 5%, and LAK's 6%. But the only Ga and In among them, in GaO and InO, were 46 and 68% too small in HSE06, 30 and 44% in r²SCAN, and 10 and 12% in LAK. We found no measured coupling of a vacancy, or in a film.", "series": "Hyperfine couplings: single H atoms in oxygen vacancies in amorphous In–Ga–Zn oxide (In:Ga:Zn = 1:4:1)", "cell": {"name": "cell 3, site 134", "atoms_with_no_defect": "In12 Ga48 Zn12 O102", "side_Å": 12.95, "film's_density_g/cm³": 5.53}, "charge": "0", "hydrogen_is": "H on metal", "metals_about_the_vacant_site_in_the_perfect_film": "InGaZn", "atoms_within_4_Å_of_the_defect_or_described_below,_by_their_numbers_in_this_cell,_xyz_in_Å": "the vacant site: -0.31 0.94 -0.41; H 173: 0.00 0.00 0.00; In 3: 1.57 -0.19 0.93; Zn 64: -2.47 1.33 0.20; Ga 22: 0.93 2.15 -2.09; Zn 63: -1.47 -1.17 1.56; O 166: -0.80 2.31 -2.56; O 146: 2.22 1.14 -1.16; O 158: 0.34 -1.44 2.25; O 141: 1.24 1.78 1.82; Ga 25: -0.49 2.17 2.19; O 76: -1.82 0.85 2.06; O 96: -2.92 -0.10 -1.10; O 102: -1.81 -2.31 -0.01; Ga 27: -1.89 -1.52 -1.76; O 132: -1.14 3.49 1.07; Ga 17: -2.13 3.28 -1.52; O 98: 2.65 -1.79 -0.09; O 77: -1.15 -0.35 -3.21; O 123: -0.19 -2.50 -2.02; Zn 67: 1.81 -2.15 -1.80; O 73: 1.35 3.80 -1.34; Ga 51: -2.08 1.24 -3.50; Zn 62: -0.04 4.59 -0.21; Zn 69: 3.05 2.84 -0.53; In 5: -0.47 -3.83 -0.21; O 89: 3.60 0.18 1.62; In 10: -4.72 6.44 0.16; Ga 29: -2.17 -6.41 -2.31; O 104: -3.31 2.39 -2.64", "about_this_form": ["This form is a separate and much higher structure, and not the next lower charge's form with one electron fewer."], "electrons": "one more than O²⁻, OH⁻, H⁻ and H₂ need", "spin's_spread": {"r²SCAN": 0.037, "LAK": 0.036, "HSE06": 0.035}, "atom_with_the_most_spin_in_its_sphere": {"r²SCAN": "Ga 17", "LAK": "Ga 17", "HSE06": "Ga 17"}, "nuclei,_which_are_any_H_and_the_atoms_with_the_most_spin_or_contact_density": [{"nucleus": "¹H of atom 173", "neighbours_(and_how_many_O_each_metal_has)": "In at 1.83 Å (5 O); nearest O at 2.69 and 2.75 Å", "spin_in_s,_p_and_d": {"r²SCAN": "0.004 0.000 0.000", "LAK": "0.003 0.000 0.000", "HSE06": "0.003 0.000 0.000"}, "isotropic_coupling_MHz": {"r²SCAN": 14.3, "LAK": 13.1, "HSE06": 10.0}, "principal_values_MHz": {"r²SCAN": [12.8, 13.0, 17.1], "LAK": [11.6, 11.8, 15.8], "HSE06": [8.4, 8.6, 12.9]}}, {"nucleus": "⁶⁹Ga of atom 17", "neighbours": "O at 1.82, 1.86 and 1.95 Å; nearest metal Zn at 2.62 Å", "from_the_defect_Å": 3.17, "in_the_perfect_film": "O at 1.81, 1.83, 1.88 and 1.92 Å; nearest metal Ga at 2.76 Å", "moved_from_there_Å": 1.52, "spin_in_s,_p_and_d": {"r²SCAN": "0.118 0.098 0.010", "LAK": "0.123 0.102 0.009", "HSE06": "0.124 0.103 0.012"}, "isotropic_coupling_MHz": {"r²SCAN": 2318, "LAK": 2422, "HSE06": 2408}, "principal_values_MHz": {"r²SCAN": [2252, 2259, 2443], "LAK": [2350, 2357, 2559], "HSE06": [2338, 2345, 2541]}}, {"nucleus": "¹⁷O of atom 132", "neighbours_(and_how_many_O_each_metal_has)": "Ga at 1.85 Å (4 O), Zn at 2.01 Å (4 O), Zn at 2.07 Å (5 O)", "from_the_defect_Å": 3.06, "in_the_perfect_film": "Ga at 1.84 Å (4 O), Zn at 1.97 Å (4 O), Zn at 2.02 Å (5 O)", "moved_from_there_Å": 0.16, "spin_in_s,_p_and_d": {"r²SCAN": "0.011 0.101 0.000", "LAK": "0.011 0.102 0.000", "HSE06": "0.012 0.096 0.000"}, "isotropic_coupling_MHz": {"r²SCAN": -100, "LAK": -104, "HSE06": -99}, "principal_values_MHz": {"r²SCAN": [-81, -81, -139], "LAK": [-85, -86, -140], "HSE06": [-80, -80, -137]}}, {"nucleus": "⁶⁷Zn of atom 64", "neighbours": "O at 1.92, 1.98 and 2.03 Å; nearest metal Ga at 2.62 Å", "from_the_defect_Å": 2.28, "in_the_perfect_film": "O at 1.91, 1.92, 2.19 and 2.33 Å; nearest metal Ga at 2.87 Å", "moved_from_there_Å": 0.4, "spin_in_s,_p_and_d": {"r²SCAN": "0.045 0.047 0.012", "LAK": "0.046 0.049 0.010", "HSE06": "0.048 0.049 0.011"}, "isotropic_coupling_MHz": {"r²SCAN": 204, "LAK": 198, "HSE06": 210}, "principal_values_MHz": {"r²SCAN": [194, 197, 223], "LAK": [187, 190, 218], "HSE06": [199, 202, 229]}}, {"nucleus": "¹⁷O of atom 104", "neighbours_(and_how_many_O_each_metal_has)": "Ga at 1.83 Å (4 O), Ga at 1.86 Å (3 O), Ga at 1.89 Å (4 O)", "from_the_defect_Å": 4.01, "in_the_perfect_film": "Ga at 1.82 Å (4 O), Ga at 1.83 Å (4 O), Ga at 2.03 Å (5 O)", "moved_from_there_Å": 0.31, "spin_in_s,_p_and_d": {"r²SCAN": "0.007 0.065 0.000", "LAK": "0.007 0.066 0.000", "HSE06": "0.007 0.063 0.000"}, "isotropic_coupling_MHz": {"r²SCAN": -61.1, "LAK": -63.1, "HSE06": -61.5}, "principal_values_MHz": {"r²SCAN": [-47.6, -47.9, -88.0], "LAK": [-50.0, -50.2, -89.1], "HSE06": [-47.9, -48.3, -88.1]}}, {"nucleus": "⁶⁹Ga of atom 29", "neighbours": "O at 1.84, 1.86, 1.87 and 1.89 Å; nearest metal Ga at 2.84 Å", "from_the_defect_Å": 6.2, "in_the_perfect_film": "O at 1.83, 1.83, 1.86 and 1.88 Å; nearest metal Ga at 2.81 Å", "moved_from_there_Å": 0.2, "spin_in_s,_p_and_d": {"r²SCAN": "0.003 0.002 0.001", "LAK": "0.003 0.002 0.001", "HSE06": "0.003 0.002 0.001"}, "isotropic_coupling_MHz": {"r²SCAN": 62.8, "LAK": 54.4, "HSE06": 54.5}, "principal_values_MHz": {"r²SCAN": [60.7, 61.2, 66.6], "LAK": [52.2, 52.6, 58.3], "HSE06": [52.3, 52.8, 58.3]}}, {"nucleus": "¹¹⁵In of atom 10", "neighbours": "O at 2.02, 2.05, 2.10, 2.13 and 2.59 Å; nearest metal Ga at 3.15 Å", "from_the_defect_Å": 7.07, "in_the_perfect_film": "O at 1.99, 2.05, 2.09, 2.14 and 2.55 Å; nearest metal Ga at 3.13 Å", "moved_from_there_Å": 0.06, "spin_in_s,_p_and_d": {"r²SCAN": "0.002 0.001 0.000", "LAK": "0.002 0.001 0.000", "HSE06": "0.002 0.001 0.000"}, "isotropic_coupling_MHz": {"r²SCAN": 64.7, "LAK": 50.8, "HSE06": 53.3}, "principal_values_MHz": {"r²SCAN": [63.5, 63.9, 66.7], "LAK": [49.6, 50.0, 52.9], "HSE06": [52.1, 52.5, 55.2]}}], "ESR_pattern's_standard_deviation_mT": {"whole": {"r²SCAN": 93.0, "LAK": 97.0, "HSE06": 96.4}, "without_the_nucleus_that_adds_most": {"r²SCAN": 7.7, "LAK": 6.2, "HSE06": 6.4}}, "run_times": ["r²SCAN single point with spin, and hyperfine couplings, in VASP (174 atoms): 1,747 s on 16 vCPUs (Intel Xeon).", "LAK single point with spin, and hyperfine couplings, in VASP (174 atoms): 1,757 s on 16 vCPUs (AMD EPYC).", "HSE06 single point with spin, and hyperfine couplings, in VASP (174 atoms): 4,097 s on 32 vCPUs (Intel Xeon)."]}